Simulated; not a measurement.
{"formula": "C8H10N4O4S", "space_group": "P-1", "property": "band gap", "method": {"name": "HSE06, without phonons or spin–orbit coupling, but for the values that name the coupling", "program": "dft", "known_error": ""}, "notes": ["Coordinates of k are in the reciprocal axes of the conventional cell."], "values": {"band_gap_eV": 2.43, "gap_type": "indirect", "valence_top_at": "zone-boundary point k = (0, 0, 0.5)", "conduction_bottom_at": "zone-boundary point k = (0.5, 0.5, 0.5)", "least_direct_gap_eV": 2.56, "least_direct_gap_at": "zone-boundary point k = (0.5, 0.5, 0.5)", "band_gap_with_spin_orbit_eV": 2.43}, "structure": {"cell": {"a": 5.999, "b": 7.166, "c": 12.184, "alpha": 76.04, "beta": 84.74, "gamma": 88.4}, "sites": [["C", "2i", 0.0822, 0.3271, 0.3973], ["C", "2i", 0.09, 0.2459, 0.6011], ["C", "2i", 0.1301, 0.7525, 0.5872], ["C", "2i", 0.1253, 0.8304, 0.3861], ["C", "2i", 0.1622, 0.1948, 0.9896], ["C", "2i", 0.1923, 0.3243, 0.4926], ["C", "2i", 0.2183, 0.2537, 0.6991], ["C", "2i", 0.2359, 0.8319, 0.4806], ["H", "2i", -0.0032, 0.066, 0.8157], ["H", "2i", 0.1009, 0.6894, 0.9374], ["H", "2i", 0.1313, 0.6864, 0.079], ["H", "2i", 0.1577, 0.3909, 0.3127], ["H", "2i", 0.2118, 0.8875, 0.3032], ["H", "2i", 0.357, 0.3871, 0.4834], ["H", "2i", 0.3959, 0.062, 0.9007], ["H", "2i", 0.3733, 0.4483, 0.1474], ["H", "2i", 0.4016, 0.8918, 0.4712], ["H", "2i", 0.4518, 0.6028, 0.208], ["O", "2i", 0.1699, 0.6528, 0.7789], ["O", "2i", 0.3321, 0.5687, 0.1674], ["O", "2i", 0.3948, 0.3434, 0.6849], ["O", "2i", 0.4123, 0.8546, 0.6753], ["N", "2i", 0.0376, 0.7228, 0.0102], ["N", "2i", 0.1313, 0.1564, 0.8033], ["N", "2i", 0.246, 0.753, 0.6873], ["N", "2i", 0.253, 0.1455, 0.8954], ["S", "2i", 0.3096, 0.1455, 0.1074]], "relaxed_in": "r²SCAN+rVV10", "starting_structure": "a measured one from the Crystallography Open Database"}, "ground_state": {"method": "r²SCAN+rVV10", "program": "dft", "energy_above_hull_meV_per_atom": 303, "band_gap_eV": 1.56, "magnetic_order": "none"}, "notes_on_the_results": {"notes": ["Spin–orbit coupling doesn't change the gap in r²SCAN on this structure, and so is taken not to change HSE06's."]}, "run_times": {"this_property": ["HSE06 single point with band energies (54 atoms, 24 k-points, bands at 5 k-points): 32 s on 32 vCPUs (AMD EPYC).", "r²SCAN single point, 2 runs (54 atoms): 7 s (24 k-points) and 20 s (90 k-points) on 16 vCPUs (AMD EPYC).", "r²SCAN single point with band energies, 2 runs (54 atoms, 24 k-points): 16 s (bands at 59 k-points) and 24 s (bands at 105 k-points) on 16 vCPUs (AMD EPYC).", "r²SCAN+SOC single point with band energies (54 atoms, 24 k-points, with a search for the band edges over many further k-points): 24 s on 16 vCPUs (AMD EPYC).", "Together these used 41 vCPU-minutes.", "Of these, the runs added for a study of the band edges with spin–orbit coupling (methods run: r²SCAN, r²SCAN+SOC) used 24 vCPU-minutes.", "A calculation may also rest on runs that weren't added for it."]}}